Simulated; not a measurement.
{"formula": "NaBa3Eu3Si6O20", "space_group": "Ama2", "property": "relaxed structure and formation energy", "method": {"name": "r²SCAN", "program": "dft", "known_error": "On oxides and halides in our tests, it missed measured formation enthalpies by 0.07 eV per atom and volumes by 1% on average. Its competing phases and elements may have used any of our builds. Put on one zero, their energies agreed within 0.13 meV per atom in nine of ten, but about one magnetic run in fifty ended in another state."}, "notes": ["A learned potential took the relaxation's first steps, and DFT finished it. No distortion of lower symmetry was looked for, except any that an order of spins or orbitals brings, so the crystal may be unstable against one.", "The hull is built from a list of measured and predicted phases of these elements, in the same method. Most of those were relaxed by a learned potential and then loosely by DFT, which in a few left the potential's cell as it was.", "A label such as Ba1 counts that element's sites, in the structure's order.", "Our list of phases has no other structure of this formula, so none was compared.", "r²SCAN puts Eu's filled 4f levels too high, which narrows the gap of a compound of divalent Eu or closes it, and its volume can be 5% too small. It also binds trivalent Eu too weakly, by about 0.6 eV for each Eu atom beyond its usual error, in our test against measurement.", "Beside the open 4f shell of trivalent Ce, Eu or Yb, the gap in r²SCAN usually opens at the 4f levels, and was 4 to 8 times too narrow in our tests on five oxides.", "r²SCAN can choose the wrong magnetic order, or give one to a crystal that really has none."], "caution": "Some of these results are doubtful; see the notes after them.", "values": {"formation_energy_eV_per_atom": -3.173, "energy_above_hull_meV_per_atom": 0, "cohesive_energy_eV_per_atom": 6.16, "band_gap_eV": 0.46, "gap_is_direct": false, "least_direct_gap_eV": 0.49, "density_g_per_cm3": 4.65, "volume_Å3_per_atom": 14.93, "magnetic_order": "ferromagnetic", "kind_of_order_is_decided_in_this_method": false, "net_moment_μB_per_formula_unit": 18.0, "dimensions_of_bonding": 3, "is_polar": true, "nearest_neighbours_Å": {"Si–O": 1.58, "Eu–O": 2.28, "Na–O": 2.38, "Ba–O": 2.62}, "neighbours": {"Na": "6 O (2 at 2.38, 2 at 2.43 and 2 at 2.77 Å)", "Ba1": "7 O at 2.65 to 2.86 Å [2 more O at 3.57 to 3.65 Å]", "Ba2": "9 O at 2.62 to 3.33 Å [1 more O at 3.94 Å]", "Eu1": "8 O (2 at 2.30, 4 at 2.44 and 2 at 2.69 Å)", "Eu2": "7 O at 2.28 to 2.59 Å", "Si1, Si2, Si3 and Si4": "4 O at 1.58 to 1.69 Å [SiO₄ tetrahedron, angles 100 to 117°]", "O1": "2 Si at 1.66 Å (157° apart) and 1 Na at 2.38 Å", "O2": "1 Si at 1.58 Å, 1 Na at 2.38 Å and 2 Ba at 2.79 Å", "O3": "2 Si at 1.65 and 1.69 Å (140° apart) and 2 Ba at 2.98 Å", "O4": "1 Si at 1.60 Å and 3 Ba (1 at 2.65 and 2 at 2.92 Å)", "O5, O6 and O11": "1 Si at 1.62 to 1.63 Å, 1 Eu at 2.28 to 2.46 Å and 2 Ba at 2.62 to 2.90 Å", "O7": "1 Si at 1.61 Å and 2 Eu at 2.30 and 2.35 Å", "O8": "1 Si at 1.61 Å, 2 Eu at 2.33 and 2.69 Å and 1 Na at 2.77 Å", "O9 and O10": "1 Si at 1.62 to 1.64 Å, 2 Eu at 2.43 to 2.59 Å and 1 Ba at 2.75 to 2.77 Å", "O12": "2 Si at 1.64 and 1.65 Å (133° apart), 1 Na at 2.43 Å and 1 Ba at 3.33 Å"}, "shortest_distances_of_other_pairs_Å": {"Si–Si": 3.01, "Eu–Si": 3.04, "Na–Si": 3.11, "Ba–Si": 3.36, "Eu–Eu": 3.85}, "lowest_mixture_of_other_formulas": [{"formula": "Ba2Eu2Si4O13", "space_group": "C2/c", "share_of_atoms": 0.636, "formation_energy_eV_per_atom": -3.223, "structure_is_by_analogy": true}, {"formula": "NaEuSiO4", "space_group": "Pnma", "share_of_atoms": 0.212, "formation_energy_eV_per_atom": -2.937, "structure_is_by_analogy": true}, {"formula": "BaSiO3", "space_group": "C2/c", "share_of_atoms": 0.151, "formation_energy_eV_per_atom": -3.243, "structure_is_from": "the Materials Project"}], "energy_above_that_mixture_meV_per_atom": -8}, "measured": ["Measured at an unlisted temperature: a = 14.777 Å, b = 23.926 Å and c = 5.553 Å (Heyward et al., Inorganic Chemistry, 2014; COD 4341857). The relaxed volume is 0.4% larger. In the measured cell, the relaxed fractional coordinates put every atom within 0.07 Å of its measured place.", "Measured: volume 14.87 Å³/atom (293 K, diffraction)."], "structure": {"cell": {"a": 14.785, "b": 23.981, "c": 5.559}, "sites": [["Na", "4b", 0.25, 0.1121, -0.0034], ["Ba", "4b", 0.25, 0.4186, 0.073], ["Ba", "8c", 0.1133, 0.2564, 0.0696], ["Eu", "4a", 0, 0, 0.6482], ["Eu", "8c", 0.0321, 0.3894, 0.6422], ["Si", "4b", 0.25, 0.1891, 0.5465], ["Si", "4b", 0.25, 0.3194, 0.6042], ["Si", "8c", 0.057, 0.151, 0.6033], ["Si", "8c", 0.1401, 0.5007, 0.5855], ["O", "4b", 0.25, 0.0147, 0.0831], ["O", "4b", 0.25, 0.19, 0.2617], ["O", "4b", 0.25, 0.251, 0.6766], ["O", "4b", 0.25, 0.3235, 0.3161], ["O", "8c", 0.0018, 0.1728, 0.8363], ["O", "8c", 0.0318, 0.1891, 0.3714], ["O", "8c", 0.0327, 0.0887, 0.5161], ["O", "8c", 0.0863, 0.0557, 0], ["O", "8c", 0.1106, 0.4741, 0.8412], ["O", "8c", 0.1164, 0.4528, 0.3842], ["O", "8c", 0.1625, 0.3445, 0.745], ["O", "8c", 0.1651, 0.157, 0.6752]], "relaxed_in": "r²SCAN", "before_relaxation": {"source": "a measured one from the Crystallography Open Database", "space_group": "Ama2", "cell": {"a": 14.777, "b": 23.926, "c": 5.553}, "sites": [["Na", "4b", 0.25, 0.111, 0], ["Ba", "4b", 0.25, 0.4194, 0.072], ["Ba", "8c", 0.1138, 0.2569, 0.072], ["Eu", "4a", 0, 0, 0.6444], ["Eu", "8c", 0.0306, 0.3894, 0.6444], ["Si", "4b", 0.25, 0.1901, 0.5495], ["Si", "4b", 0.25, 0.3199, 0.6031], ["Si", "8c", 0.0577, 0.1513, 0.6055], ["Si", "8c", 0.1399, 0.4997, 0.5823], ["O", "4b", 0.25, 0.0125, 0.0891], ["O", "4b", 0.25, 0.1909, 0.2636], ["O", "4b", 0.25, 0.2516, 0.6761], ["O", "4b", 0.25, 0.3243, 0.3161], ["O", "8c", 0.0029, 0.1729, 0.837], ["O", "8c", 0.0318, 0.1895, 0.37], ["O", "8c", 0.0345, 0.0884, 0.5224], ["O", "8c", 0.0876, 0.0553, 0.002], ["O", "8c", 0.1069, 0.4733, 0.8351], ["O", "8c", 0.1166, 0.4522, 0.3807], ["O", "8c", 0.1618, 0.3456, 0.7432], ["O", "8c", 0.1649, 0.1583, 0.6752]]}}, "notes_on_the_results": {"notes": ["Through its 6 O, Na shares edges with 2 Ba and 3 Si, and corners with 4 Eu and 3 Si. Through its 7 O, Ba1 shares edges with 2 Ba, 4 Eu and 1 Si, and corners with 2 Eu and 5 Si. Through its 9 O, Ba2 shares a face with 1 Ba, edges with 1 Na, 3 Ba, 2 Eu and 4 Si, and corners with 1 Eu and 3 Si. Through its 8 O, Eu1 shares edges with 2 Ba, 4 Eu and 2 Si, and corners with 2 Na and 4 Si. Through its 7 O, Eu2 shares edges with 3 Ba, 2 Eu and 2 Si, and corners with 1 Na, 2 Ba and 3 Si. Through its 4 O, each Si shares edges with 0 to 1 Na, 0 to 3 Ba and 0 to 2 Eu, and corners with 0 to 1 Na, 1 to 3 Ba, 0 to 2 Eu and 1 to 3 Si (Si–O–Si 133 to 157°).", "The formation energy is relative to bcc Na, bcc Ba, distorted bcc Eu (antiferromagnetic in r²SCAN), diamond Si and O₂ molecules.", "The relaxed crystal is itself among the listed phases, one from the Materials Project, and the Materials Project or the COD lists a sample in its space group.", "Its Eu has a moment of about 6 μB, which marks it as trivalent, or nearly so. The real trivalent ion has no moment in its ground state, since its orbital moment, which is left out here, cancels its spin. r²SCAN also puts its one empty majority-spin 4f level at or just above the Fermi level, which closes any real gap or makes it far too narrow.", "The magnetic order is undecided, since the lowest states are too close to rank with confidence.", "The band gap is indirect, from Γ to the zone-boundary point k = (0, 0.5, 0.5). Both edges of the gap belong to the majority spin. The least direct gap within one spin lies at the zone-boundary point k = (0, 0.5, 0.5). Here k is in the reciprocal axes of the conventional cell."]}, "run_times": {"relaxation_and_ground_state": ["The learned potential PET-OMat, first guess at the structure, which DFT may not use (66 atoms): 17 s on 4 vCPUs (AMD EPYC).", "r²SCAN single point, 30 runs (spin-polarised): from 37 s (66 atoms, 20 k-points, light settings) to 2.9 min (66 atoms, 80 k-points) on 16 vCPUs, summing to 37 min.", "r²SCAN relaxation (66 atoms, 20 k-points, spin-polarised, 8 steps): 2.2 min on 16 vCPUs (AMD EPYC).", "r²SCAN single point with band energies, 2 runs (66 atoms, 40 k-points, spin-polarised): 2.5 min (bands at 34 k-points) and 3.1 min (bands at 49 k-points) on 16 vCPUs (AMD EPYC).", "Together these used 12 vCPU-hours."]}}